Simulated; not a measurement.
{"formula": "RhPdP", "space_group": "F-43m", "property": "optical response and colour of a metal", "method": {"name": "r²SCAN", "program": "dft", "known_error": "In our tests on 21 metals, its reflectance near 633 nm missed the measured one by 4 percentage points in the median, but by 19 to 28 in copper, TiN and AuAl₂, and in an earlier test by 38 in VN."}, "notes": ["The spectrum is that of independent particles, without local fields or spin–orbit coupling. The free electrons' damping isn't calculated, but taken as 0.1 eV. The transitions between bands are smeared by 0.1 eV, and their lifetimes, which would smooth peaks and dips, are left out.", "A reflectance is a flat surface's at normal incidence, and the colour is that of its mirror reflection in daylight. They and ε are means over polarisations. The film is free-standing and has that mean ε, and the sunlight is AM1.5G. The sphere is far smaller than the wavelength, and a value for a range is a mean over photon energy.", "The lowest plasmon is taken as the first energy at which ε₁ rises through zero with an ε₂ under 2, or under 5 if that zero is sharp. The strongest peak of energy loss can lie far higher. Over 8 eV ε₁ often grazes zero, so the plasmon can be many eV wide, and another zero could have counted. Its energy hasn't been tested against measurement."], "caution": "The crystal's structure or ground state is in some doubt; see the notes after the results.", "structure": {"cell": {"a": 5.586}, "sites": [["Rh", "4a", 0, 0, 0], ["Pd", "4b", 0.5, 0.5, 0.5], ["P", "4c", 0.25, 0.25, 0.25]], "relaxed_in": "r²SCAN", "starting_structure": "a calculated one from the Alexandria database"}, "values": {"unscreened_plasma_energy_of_free_electrons_eV": 5.42, "lowest_plasmon_eV": 21.04, "interband_onset_eV": null, "reflectance_percent": {"450 nm": 34, "550 nm": 54, "633 nm": 58, "650 nm": 58}, "permittivity_at_633_nm": {"ε1": -5.0, "ε2": 19}, "interband_ε2": {"0.5 eV": 25, "0.75 eV": 20, "1 eV": 25, "1.25 eV": 22, "1.5 eV": 20, "2 eV": 18, "3 eV": 8.6, "5 eV": 9.2}, "plasmonic_quality_−ε1/ε2_at_633_nm": 0.27, "colour_CIELAB": {"L*": 78, "a*": 0, "b*": 20, "C*": 20}, "sunlight_absorbed_by_an_opaque_piece_percent": 43, "daylight_through_a_10_nm_film_percent": 34, "absorption_of_a_small_sphere_in_water_um2_per_um3": {"400 to 700 nm": 21, "700 to 1350 nm": 6.4}, "mean_interband_ε2_from_800_to_2500_nm": 22}, "ground_state": {"method": "r²SCAN", "program": "dft", "energy_above_hull_meV_per_atom": 74, "magnetic_order": "none"}, "notes_on_the_results": {"notes": ["The mean ε₁ first rises through zero at 2.56 eV, but with an ε₂ of 7.9 that is too damped to count as a plasmon. The lowest zero that is sharp, or has little loss, is the plasmon at 21.04 eV.", "Up to 8 eV, the mean ε₂ of the transitions between bands has local peaks of 25 at 1.0 eV and 12 at 3.8 eV. It is already over 1 at 0.3 eV, the lowest energy that is looked at, so no onset is given. A clear window, in which it stays under 1 just above the plasmon, is looked for only where the plasmon lies under 5 eV.", "Between 0.5 and 5 eV, a small sphere of it in water absorbs with its most prominent peak at 2.50 eV, where its cross-section for each volume is 30 μm² per μm³ and ε is −0.90 + 8.2i. By 5 eV that cross-section has risen further, to 53. The sphere's plasmon needs ε₁ near −3.5 and a small ε₂.", "The remaining notes are on the crystal's structure and ground state.", "The crystal lies 74 meV per atom above another structure of this formula, one built by analogy with a form of NbRhP, in space group Pnma."]}, "run_times": {"this_property": ["r²SCAN single point with independent-particle optics (3 atoms, 11×11×11 k-mesh, 47 bands, k·p interpolation between the k-points): 25 s on 4 vCPUs (Intel Xeon)."]}}